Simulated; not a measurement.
{"formula": "CsAuSe2S", "space_group": "C2/c", "property": "spin–orbit splittings at the band edges", "method": {"name": "r²SCAN with spin–orbit coupling", "program": "dft", "known_error": "In our tests on 11 semiconductors with no atom heavier than tellurium, r²SCAN's split-off energies were typically 5% under the measured ones (in Carrier and Wei, arXiv:cond-mat/0403409), while its gaps are usually too narrow, and its spin splittings have had only one test against measurement (Sakano et al., arXiv:1205.3005)."}, "notes": ["The bands, and so the gap, were made self-consistent with spin–orbit coupling, with no atom moved.", "The crystal has an inversion, which with time reversal keeps every level twofold, so no band's spins are split.", "Coordinates of k are in the reciprocal axes of the conventional cell.", "The remaining notes are on the crystal's structure and ground state.", "The gap in r²SCAN+rVV10 is typically 20 to 30% too narrow, by our tests."], "structure": {"cell": {"a": 6.369, "b": 13.63, "c": 7.556, "beta": 113.27}, "sites": [["Cs", "4e", 0, 0.1563, 0.25], ["Au", "4e", 0, 0.4265, 0.25], ["Se", "8f", 0.2219, 0.412, 0.0553], ["S", "4e", 0, 0.8114, 0.25]], "relaxed_in": "r²SCAN+rVV10", "starting_structure": "a calculated one, made by putting other elements into a structure from the Materials Project or the Crystallography Open Database and relaxing it with the learned potential PET-OMat"}, "values": {"r²SCAN_gap_without_the_coupling_eV": 1.55, "r²SCAN_gap_with_the_coupling_eV": 1.52, "valence_top_at": "near k = (0.4, 1, −0.35)", "conduction_bottom_at": "zone-boundary point k = (0, 1, 0)", "valence_spin_splitting_meV": 0, "valence_spin_splitting_coefficient_α_eV_Å": 0, "conduction_spin_splitting_meV": 0, "conduction_spin_splitting_coefficient_α_eV_Å": 0}, "ground_state": {"method": "r²SCAN+rVV10", "program": "dft", "energy_above_hull_meV_per_atom": 30, "magnetic_order": "none"}, "notes_on_the_results": {"notes": ["Without the coupling, neither edge is a threefold level that lies clear of the other bands, so no split-off energy is given."]}, "run_times": {"this_property": ["r²SCAN single point, 2 runs (10 atoms): 12 s (36 k-points) and 36 s (180 k-points) on 4 vCPUs (Intel Xeon).", "r²SCAN single point with band energies (10 atoms, 36 k-points, bands at 98 k-points): 10 s on 16 vCPUs (Intel Xeon).", "r²SCAN single point with band energies, 4 runs (10 atoms, 36 k-points): from 14 s (bands at 11 k-points) to 27 s (bands at 30 k-points) on 4 vCPUs (Intel Xeon), summing to 78 s.", "r²SCAN+SOC single point with band energies (10 atoms, 36 k-points, with a search for the band edges over many further k-points): 18 s on 16 vCPUs (Intel Xeon).", "Together these used 16 vCPU-minutes."]}}